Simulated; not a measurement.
{"formula": "PrRu4P12", "space_group": "Im-3", "property": "relaxed structure and ground state", "method": {"name": "vdW-DF2", "program": "VASP 6.6.1", "in_general": "The crystal is relaxed with density functional theory in VASP, a plane-wave PAW code, using vdW-DF2, a nonlocal van der Waals functional, with spin. DFT starts from a learned potential's guess (PET-MAD or PET-OMat) where that lies near the starting structure, and from the starting structure too where the guess goes far. A few collinear magnetic orders are tried wherever a moment survives, and the relaxation keeps the starting symmetry unless such an order lowers it. All this is at 0 K, for perfectly ordered crystals, without zero-point energy, spin–orbit coupling or a Hubbard U. VASP gives the energies, forces and stresses, and our own optimiser moves the atoms and the cell, with the stress corrected for the finite cutoff.", "caveats": ["Holding 4f in the core can leave false steps in formation energy against La and Lu, which keep it in the valence. We haven't measured them in vdW-DF2. A frozen 4f shell overstates the lanthanides' contraction. In our r²SCAN tests against measured cells, insulators' volumes were typically 2% too large with Pr or Nd and 1 to 2% too small with Dy to Tm, against 0.5% too large with Y, La or Lu.", "Our PAW files hold the 4f electrons of Pr in the core, as those of a trivalent ion, so its 4f moments and levels are left out unless a method treats that shell by name."]}, "notes": ["Pr is calculated as trivalent, with its 4f electrons held in the core, so their moment and levels are left out.", "Holding 4f in the core can leave false steps in formation energy against La and Lu, which keep it in the valence. We haven't measured them in vdW-DF2. A frozen 4f shell overstates the lanthanides' contraction. In our r²SCAN tests against measured cells, insulators' volumes were typically 2% too large with Pr or Nd and 1 to 2% too small with Dy to Tm, against 0.5% too large with Y, La or Lu."], "structure": {"cell": {"a": 8.348}, "sites": [["Pr", "2a", 0, 0, 0], ["Ru", "8c", 0.25, 0.25, 0.25], ["P", "24g", 0, 0.1415, 0.3571]], "relaxed_in": "vdW-DF2", "starting_structure": "a calculated one from the Materials Project", "before_relaxation": {"space_group": "Im-3", "cell": {"a": 8.072}, "sites": [["Pr", "2a", 0, 0, 0], ["Ru", "8c", 0.25, 0.25, 0.25], ["P", "24g", 0, 0.1434, 0.3584]]}}, "values": {"volume_Å3_per_atom": 17.11, "density_g_per_cm3": 5.23, "formation_energy_eV_per_atom": -0.49, "band_gap_eV": 0.0, "magnetic_order_without_4f_moments": "none"}, "notes_on_the_results": {"notes": ["Relaxed PrRu₄P₁₂: space group Im-3, 17 atoms in the primitive cell, 17.11 Å³ per atom, 5.23 g/cm³", "Neighbours: Pr has 12 P at 3.21 Å. Ru has 6 P at 2.44 Å [RuP₆ octahedron, angles 82 to 98°]. P has 2 P at 2.36 and 2.39 Å, 2 Ru at 2.44 Å and 1 Pr at 3.21 Å. The shortest Pr–Ru distance is 3.61 Å.", "Formation energy: −0.490 eV per atom, from double hcp Pr (space group P6_3/mmc), hcp Ru (space group P6_3/mmc) and black P (space group Cmce; measured enthalpies usually start from red P or else from white P, which lies higher).", "Magnetism: no moments survive from a start with parallel spins. Pr's 4f moment is left out, since its 4f electrons are held in the core.", "Band gap (vdW-DF2): none, so it is a metal. The density of states at the Fermi level, averaged over about 0.1 eV, is 0.29 per eV per atom."]}, "run_times": {"this_calculation": ["The learned potential PET-OMat, first guess at the structure, which DFT may not use (17 atoms): 8 s on 4 vCPUs (AMD EPYC).", "VASP, vdW-DF2 single point, 2 runs (17 atoms): 41 s (3×3×3 k-mesh, spin-polarised, light settings) and 88 s (6×6×6 k-mesh) on 32 vCPUs.", "The learned potential PET-OMat, finite-difference Hessian to precondition DFT's relaxation (17 atoms): 15 s on 4 vCPUs (AMD EPYC).", "VASP, vdW-DF2 relaxation (17 atoms, 5×5×5 k-mesh, 4 steps): 3.0 min on 32 vCPUs (AMD EPYC).", "VASP, vdW-DF2 single point with band energies (17 atoms, 6×6×6 k-mesh, bands at 35 k-points): 1.9 min on 32 vCPUs (AMD EPYC).", "Together these used 3.8 vCPU-hours."]}}